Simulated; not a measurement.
{"formula": "POF", "space_group": "Pna2_1", "property": "effective masses", "method": {"name": "r²SCAN+rVV10 without spin–orbit coupling or phonons, as the bare bands' conductivity masses, averaged over each edge's carriers at 300 K", "program": "The DFT code and BoltzTraP2 26.3.1", "known_error": "In our tests against HSE06 with spin–orbit coupling, r²SCAN's mean masses were 8% off for the electrons of 12 semiconductors and 13% off for the holes of nine, which were mostly too light."}, "notes": ["A carrier's mass is the harmonic mean over directions.", "The distance to the next band is the least at one k-point, among the states within 0.1 eV of the edge.", "The remaining notes are on the crystal's structure and ground state.", "The gap in r²SCAN+rVV10 is typically 20 to 30% too narrow, by our tests."], "caution": "The crystal's structure or ground state is in some doubt; see the notes after the results.", "structure": {"cell": {"a": 4.985, "b": 8.974, "c": 4.238}, "sites": [["P", "4a", 0.2049, 0.0238, 0], ["O", "4a", 0.0604, 0.9326, 0.2807], ["F", "4a", 0.222, 0.1824, 0.1634]], "relaxed_in": "r²SCAN+rVV10", "starting_structure": "a calculated one from the Alexandria database"}, "values": {"electron_mass_mₑ": 1.1, "electron_masses_by_direction_mₑ": {"along c": 0.66, "along a": 1.4, "along b": 2.0}, "electron_density_of_states_mass_mₑ": 1.2, "effective_density_of_conduction_states_at_300_K_per_cm3": 3.4e+19, "conduction_bottom_at": "Γ", "distance_to_the_next_conduction_band_eV": 0.22, "hole_mass_mₑ": 1.1, "hole_masses_by_direction_mₑ": {"along c": 0.55, "along a": 1.2, "along b": 6.6}, "hole_density_of_states_mass_mₑ": 1.6, "effective_density_of_valence_states_at_300_K_per_cm3": 4.9e+19, "valence_top_at": "Γ", "distance_to_the_next_valence_band_eV": 0.0}, "ground_state": {"method": "r²SCAN+rVV10", "program": "dft", "energy_above_hull_meV_per_atom": 136, "magnetic_order": "none"}, "notes_on_the_results": {"notes": ["The remaining notes are on the crystal's structure and ground state.", "The crystal's relaxation moved far from the starting structure."]}, "run_times": {"this_property": ["r²SCAN+rVV10 single point with band energies (12 atoms, 48 k-points, bands at 56 k-points): 12 s on 4 vCPUs (Intel Xeon).", "r²SCAN+rVV10 single point with band energies, 4 runs (12 atoms, 48 k-points): from 8 s (bands at 95 k-points) to 10 s (bands at 320 k-points) on 16 vCPUs (AMD EPYC), summing to 36 s.", "BoltzTraP2, band interpolation and Boltzmann transport (12 atoms, 4 bands, 319 irreducible k-points): 4 s on 4 vCPUs (AMD EPYC).", "Together these used 11 vCPU-minutes."]}}